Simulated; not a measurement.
{"formula": "Sr2TiO4", "space_group": "I4/mmm", "property": "relaxed structure and ground state", "method": {"name": "r²SCAN+rVV10", "program": "dft", "in_general": "The crystal is relaxed with density functional theory in a plane-wave PAW code, using r²SCAN+rVV10, with spin. That is r²SCAN, a meta-GGA functional, with the nonlocal rVV10 term for dispersion forces. DFT starts from a learned potential's guess (PET-MAD or PET-OMat) where that lies near the starting structure, and from the starting structure too where the guess goes far. A few collinear magnetic orders are tried wherever a moment survives, and the relaxation keeps the starting symmetry unless such an order lowers it. All this is at 0 K, for perfectly ordered crystals, without zero-point energy, spin–orbit coupling or a Hubbard U."}, "structure": {"cell": {"a": 3.876, "c": 12.552}, "sites": [["Sr", "4e", 0, 0, 0.3546], ["Ti", "2a", 0, 0, 0], ["O", "4c", 0, 0.5, 0], ["O", "4e", 0, 0, 0.1582]], "relaxed_in": "r²SCAN+rVV10", "starting_structure": "a measured one from the Crystallography Open Database", "before_relaxation": {"space_group": "I4/mmm", "cell": {"a": 3.884, "c": 12.6}, "sites": [["Sr", "4e", 0, 0, 0.355], ["Ti", "2a", 0, 0, 0], ["O", "4c", 0, 0.5, 0], ["O", "4e", 0, 0, 0.152]]}}, "values": {"volume_Å3_per_atom": 13.47, "density_g_per_cm3": 5.06, "formation_energy_eV_per_atom": -3.415, "cohesive_energy_eV_per_atom": 6.3, "band_gap_eV": 2.44, "least_direct_gap_eV": 2.59, "magnetic_order": "none"}, "measured": ["Measured at an unlisted temperature: a = 3.884 Å and c = 12.600 Å (Miwa et al., Journal of the European Ceramic Society, 2007; COD 1517788). The relaxed volume is 0.8% smaller. In the measured cell, the relaxed fractional coordinates put every atom within 0.08 Å of its measured place."], "notes_on_the_results": {"notes": ["Relaxed Sr₂TiO₄: space group I4/mmm, 7 atoms in the primitive cell, 13.47 Å³ per atom, 5.06 g/cm³", "Neighbours: Sr has 9 O (1 at 2.46, 4 at 2.66 and 4 at 2.75 Å). Ti has 6 O (4 at 1.94 and 2 at 1.99 Å) [TiO₆ octahedron]. O1 has 2 Ti at 1.94 Å (180° apart) and 4 Sr at 2.66 Å. O2 has 1 Ti at 1.99 Å and 5 Sr (1 at 2.46 and 4 at 2.75 Å). The shortest Sr–Ti distance is 3.29 Å, Sr–Sr 3.65 Å and Ti–Ti 3.88 Å.", "Formation energy: −3.415 eV per atom, from fcc Sr (space group Fm-3m, ferromagnetic in r²SCAN+rVV10, unlike the real metal; the moments lower it by about 8 meV per atom), ω-Ti (space group P6/mmm, lower in r²SCAN+rVV10 than its usual form) and O₂ molecules.", "Magnetism: no moments survive from a start with parallel spins.", "Band gap (r²SCAN+rVV10): 2.44 eV, indirect, from the zone-boundary point k = (0.5, 0.5, 0) to Γ. The least direct gap is 2.59 eV, at Γ. Here k is in the reciprocal axes of the conventional cell."]}, "run_times": {"this_calculation": ["r²SCAN+rVV10 single point, 2 runs (7 atoms): 6 s (400 k-points) and 29 s (100 k-points, spin-polarised) on 4 vCPUs (Intel Xeon).", "r²SCAN+rVV10 relaxation (7 atoms, 100 k-points, 7 steps): 19 s on 4 vCPUs (Intel Xeon).", "r²SCAN+rVV10 single point with band energies, 2 runs (7 atoms, 100 k-points): 4 s (bands at 7 k-points) and 16 s (bands at 65 k-points) on 4 vCPUs.", "Together these used 4.9 vCPU-minutes."]}}